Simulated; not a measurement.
{"formula": "Sr2BiF2", "space_group": "I4/mmm", "property": "optical response and colour of a metal", "method": {"name": "r²SCAN", "program": "dft", "known_error": "In our tests on 21 metals, its reflectance near 633 nm missed the measured one by 4 percentage points in the median, but by 19 to 28 in copper, TiN and AuAl₂, and in an earlier test by 38 in VN."}, "notes": ["The spectrum is that of independent particles, without local fields or spin–orbit coupling. The free electrons' damping isn't calculated, but taken as 0.1 eV. The transitions between bands are smeared by 0.1 eV, and their lifetimes, which would smooth peaks and dips, are left out.", "The lowest plasmon is taken as the first energy at which ε₁ rises through zero with an ε₂ under 2, or under 5 if that zero is sharp. The strongest peak of energy loss can lie far higher."], "structure": {"cell": {"a": 4.068, "c": 14.386}, "sites": [["Sr", "4e", 0, 0, 0.3477], ["Bi", "2a", 0, 0, 0], ["F", "4d", 0, 0.5, 0.25]], "relaxed_in": "r²SCAN", "starting_structure": "a guess, made by putting other elements into another crystal's structure, and relaxing or resizing it with learned potentials"}, "values": {"unscreened_plasma_energy_of_free_electrons_eV": 4.35, "least_unscreened_plasma_energy_over_polarisations_eV": 0.04, "polarisation_of_plasmon_and_onset": "across c", "lowest_plasmon_eV": 2.57, "interband_onset_eV": null, "width_of_clear_window_above_plasmon_eV": 1.15, "reflectance_percent": {"450 nm": 7, "550 nm": 62, "633 nm": 66, "650 nm": 67}, "permittivity_at_633_nm": {"ε1": -0.45, "ε2": 0.28}, "dip_in_reflectance": {"wavelength_nm": 440, "reflectance_percent": 7}, "interband_ε2": {"0.5 eV": 0.55, "0.75 eV": 0.15, "1 eV": 0.06, "1.25 eV": 0.02, "1.5 eV": 0.01, "2 eV": 0.03, "3 eV": 0.07, "5 eV": 7.6}, "plasmonic_quality_−ε1/ε2_at_633_nm": 1.6, "colour_CIELAB": {"L*": 82, "a*": -13, "b*": 66, "C*": 67}, "sunlight_absorbed_by_an_opaque_piece_percent": 43, "daylight_through_a_10_nm_film_percent": 84, "width_of_hyperbolic_range_eV": 2.22, "absorption_of_a_small_sphere_in_water_um2_per_um3": {"400 to 700 nm": 37, "700 to 1350 nm": 3.3}, "mean_interband_ε2_from_800_to_2500_nm": 0.11}, "ground_state": {"method": "r²SCAN", "program": "dft", "energy_above_hull_meV_per_atom": 0, "magnetic_order": "none"}, "notes_on_the_results": {"notes": ["A reflectance is a flat surface's at normal incidence, and the colour is that of its mirror reflection in daylight. They and ε are means over polarisations. The film is free-standing, and the sunlight is AM1.5G. The sphere is far smaller than the wavelength, and a value for a range is a mean over photon energy. The dip is the lowest clear local minimum from 390 to 750 nm, and its place is only rough.", "The crystal is so anisotropic that the film is calculated from the whole tensor of ε, and not from its mean. The film's value is the daylight that passes through flat grains which are much wider than the wavelength, averaged over all their orientations, for unpolarised light that falls face on. A single crystal 10 nm thick would pass 67 to 95%, depending on its orientation. A film whose grains are far smaller than its thickness would pass 79%, by Bruggeman's effective medium. We haven't tested either model of the grains against a measured film, and grains of a size between them can give a value outside both.", "The free electrons' plasma energy is 4.35 eV (5.3 across c and 0.0 along c). The plasmon is given for light polarised across c, where the crystal conducts best. With the transitions between bands, the lowest plasmon lies at 2.57 eV, where that polarisation's ε₁ rises through zero and ε₂, with the free electrons' part, is 0.20. By axis, the lowest plasmons are: 2.57 eV across c and 7.60 eV (a zero at 5.21 eV is too damped) along c.", "Up to 8 eV, the mean ε₂ of the transitions between bands has a local peak of 12 at 4.7 eV. For light polarised across c, the ε₂ of the transitions between bands is already over 1 at 0.3 eV, the lowest energy that is looked at, so no onset is given. But it falls under 1 higher up. Counting only energies below 5 eV, it stays there longest from 0.48 eV, and that stretch ends at 3.72 eV. It stays under 1 from the plasmon up to 3.72 eV, which is a clear window of 1.15 eV.", "At 633 nm, by axis, ε is −3.5 + 0.39i across c and 5.8 + 0.05i along c. Depending on the polarisation, it reflects 91% across c and 17% along c, a contrast of 74 points.", "Between 0.5 and 5 eV, a small sphere of it in water absorbs with its most prominent peak at 1.96 eV, where its cross-section for each volume is 356 μm² per μm³ and ε is −3.5 + 0.39i for the polarisation that absorbs most. The sphere's plasmon needs ε₁ near −3.5 and a small ε₂.", "From 0.3 eV, the lowest energy that is looked at, to 2.52 eV the crystal is hyperbolic: ε₁ is negative for one polarisation and positive for another, and in both larger in size than ε₂. The loss matters least at 1.55 eV, where ε is −8.2 + 0.77i across c and 5.5 + 0.01i along c. Its upper end is set by the negative ε₁, and just beyond it ε is −0.18 + 0.20i across c."]}, "run_times": {"this_property": ["r²SCAN single point with independent-particle optics (5 atoms, 512 k-points, 69 bands, k·p interpolation between the k-points): 34 s on 4 vCPUs (AMD EPYC)."]}}